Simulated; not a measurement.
{"formula": "Ir2Si", "space_group": "Pnma", "property": "pair of antisites", "of": {"defect": "Ir and Si on each other's sites", "charge": 0}, "method": {"name": "r²SCAN supercell, relaxed in a fixed cell", "program": "dft", "known_error": "It wasn't checked against measurement; in our tests larger cells changed it by up to 0.52 eV, and may change it by more where the two atoms aren't neighbours or leave their sites."}, "notes": ["Two nearby atoms of unlike elements, from among Ir and Si, were exchanged in a supercell of 48 atoms that repeats every 9.3 Å, and all atoms were relaxed in the fixed cell.", "An element's sites are numbered in the order in which the structure lists them.", "The values leave out spin–orbit coupling.", "The remaining notes are on the crystal's structure and ground state.", "A real form can lie above another if it is made at high pressure or temperature. DFT can also misrank two forms, as r²SCAN puts rutile above anatase, and hcp Co above bcc."], "caution": "The crystal's structure or ground state is in some doubt; see the notes after the results.", "structure": {"cell": {"a": 5.281, "b": 3.985, "c": 7.669}, "sites": [["Ir", "4c", 0.0232, 0.25, 0.2], ["Ir", "4c", 0.1603, 0.25, 0.574], ["Si", "4c", 0.2063, 0.25, 0.8989]], "relaxed_in": "r²SCAN", "starting_structure": "a calculated one from the Materials Project"}, "values": {"energy_to_exchange_two_nearby_atoms_eV": 2.53}, "ground_state": {"method": "r²SCAN", "program": "dft", "energy_above_hull_meV_per_atom": 75, "magnetic_order": "none"}, "notes_on_the_results": {"notes": ["The cheapest pair is Ir1–Si (2.45 Å), whose exchange takes 2.53 eV.", "The mean distance to the atoms that were nearest to each site goes from 2.47 to 2.59 Å with Si on Ir1's site (2 Si and 1 Ir, which end at 2.29 to 2.81 Å) and from 2.48 to 2.64 Å with Ir on Si's site (1 Si and 6 Ir, which end at 2.29 to 3.03 Å). Those atoms are each site's nearest before the swap, and needn't be so afterwards.", "A learned potential (PET-OMat) gave DFT its first guesses, and found no other low minimum by pushing the atoms around this pair, leaving aside any in which it goes back. Also relaxed: Ir1–Si (2.50 Å), 0.29 eV higher; Ir2–Si (2.41 Å), 0.52 eV higher. That comparison is only on the relaxation's coarser k-points. A further pair was relaxed only with that potential, which puts Ir2–Si (2.50 Å) higher, though it can misrank them.", "The remaining notes are on the crystal's structure and ground state.", "Another structure of this formula, one from Alexandria in space group Fm-3m, lies 43 meV per atom below the crystal."]}, "run_times": {"this_property": ["The learned potential PET-OMat, relaxations of a supercell with an antisite pair (48 atoms, 4 defect positions): 33 s on 16 vCPUs (AMD EPYC).", "r²SCAN relaxation in a fixed cell (48 atoms, 3×3×3 k-mesh, 6 steps): 62 s on 16 vCPUs (AMD EPYC).", "r²SCAN relaxation in a fixed cell, 2 runs (48 atoms, 3×3×3 k-mesh): 2.3 min (7 steps) and 3.4 min (6 steps) on 4 vCPUs.", "r²SCAN relaxation in a fixed cell (48 atoms, 3×3×3 k-mesh, 5 steps): 4 s on one H100 GPU.", "r²SCAN single point, 7 runs: from 5 s (12 atoms, 108 k-points) to 5.9 min (48 atoms, 3×3×3 k-mesh, spin-polarised) on 4 vCPUs, summing to 23 min.", "r²SCAN single point (48 atoms, 3×3×3 k-mesh, spin-polarised): 61 s on 16 vCPUs (AMD EPYC).", "r²SCAN single point (48 atoms, 256 k-points): 9 s on one H100 GPU.", "Together these used 2.6 vCPU-hours and 13 s of an H100.", "Its runs, timed or not, include those on the perfect crystal."]}}